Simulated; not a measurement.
{"property": "binding of a point defect to a dislocation", "host": "SiC", "host_structure": "4H", "dislocation": "basal 90° Shockley partial", "burgers_vector": "1/3⟨1-100⟩, 1.78 Å long", "line": "⟨11-20⟩", "glide_plane": "(0001)", "core": "C core", "form": "glide set, with the double-period reconstruction", "defect": "interstitial Na", "series": ["Interstitials at the basal 90° Shockley partial (C core; double period) in 4H-SiC, by defect", "Interstitial Na at the dislocations of 4H-SiC, by dislocation"], "definition": "The defect's energy in the perfect crystal less that at its best place found at the core, each over the same cell without it, so that a positive value means attraction. The defect is defined by the atoms added and removed, and may take any shape. The main value has the Fermi level at the middle of each method's own gap, and on each side the charge that HSE06 makes stable there, among those found. The cores' own bands keep their filling.", "cell": "A periodic cell of 896 atoms, 12.3 Å long along the line, has two straight dislocations of opposite sign, joined by a ribbon of single Shockley stacking fault. Each lies 19 Å from the nearest other, and the cell was strained to cancel its mean stress, except along the line. The two cores are chemically unlike. One dislocation takes the defect.", "method": "Plane-wave PAW DFT in our DFT code, at 0 K, with no vibrations or spin–orbit coupling. Every run has a cutoff of 330 eV (the middle of its fade, and below the program's default for many elements) and Gaussian smearing of 0.01 eV. r²SCAN relaxed the structures, at its own lattice. The values in HSE06 and a dielectric-dependent r²SCAN hybrid (15.1% exact exchange, which is 1/ε∞ in r²SCAN) are single points on those. Each supercell's energy follows our DFT code's search for lower electronic states, magnetic ones included. The reference is a perfect supercell of 896 atoms with the same length along the line. Forces are under 0.02 eV/Å, at the k-point (¼, ¼, ¼). Charged cells have Kumagai and Oba's correction, with r²SCAN's static permittivity (a mean of 10.0), and the two cells are aligned by the potential at the atoms farthest from the cores. A charge counts only where our own test finds its carriers bound to the defect, and not spread through the cell or along a core. A carrier that only a hybrid's own relaxation would trap is missed.", "search": "At the core the learned potential PET-MAD made 96 relaxations, from unlike hollows and other places and from random leaps. At each charge of the main search another learned potential relaxed 76 starts. In 320 more in all, the interstitial had changed places with a near atom. DFT relaxed 31 structures: the lowest of those, and at other charges its own lowest and some with a bond opened. The perfect crystal was searched likewise, with 2 in DFT.", "known_errors": "This kind of calculation missed its small check against measurements. In Si, r²SCAN binds neutral O 44% and neutral B 90% more strongly than measured, and neutral Au 53% more weakly, though measurements average over sites. A weaker check of sites, mostly against images of nitride alloys, passed with 9 of 10: in eight cases in GaN, AlN and diamond (four from one experiment) r²SCAN puts the solute on the observed side of the core, as its size alone would, and in GaN it picks the dislocation that gathers more Al, but not the one that gathers more Mg. Binding energies in other hosts, and the charge levels, are unchecked. In 15 repeats, a cell with 1.8 times the atoms changed r²SCAN's binding by 0.025 eV (3%) on average, and by up to 0.08 eV (20%) for a charged dopant in GaAs. In 5, a longer line changed it by 0.016 eV (1%) on average. In 29 random cases, two searches from different seeds, one twice as wide and neither with exchanges of atoms, gave main values within 0.05 eV in 25. For a vacancy and an interstitial in SiC they differed by 0.6 and 0.7 eV (19 and 66%). In 6 cases the energy at some charge differed by over 0.1 eV, so the other charges and the levels are less sure. On 67 bindings in 14 semiconductors, r²SCAN in VASP differed by 0.024 eV (2%) on average, and at most by 0.18 eV (43%), for Cu in InP. That leaves out five in which VASP ended in another spin state, and those in which it gave no value. In 58 tests of r²SCAN, PBEsol and RPBE on small cells, these settings gave forces within 0.5% of those at 600 eV with the default cores.", "charge": {"at_the_core": 1, "in_the_perfect_crystal": 1}, "binding_energy_eV": {"r²SCAN": 2.03, "HSE06": 2.01, "dielectric-dependent r²SCAN hybrid": 2.02}, "agreement": "All find attraction. They span 0.02 eV, or 1% of their mean size.", "by_charge": {"+3": {"r²SCAN at the core": "leaves holes in a band", "r²SCAN in the perfect crystal": "not calculated"}, "+1": {"r²SCAN at the core": "6 C + 5 Si at 2.18–2.71 Å, 0.0 μB", "r²SCAN in the perfect crystal": "6 C + 6 Si at 2.09–2.48 Å, 0.0 μB", "binding_eV": {"r²SCAN": 2.03, "HSE06": 2.01}}, "0": {"r²SCAN at the core": "7 C + 3 Si at 2.19–2.57 Å, 1.0 μB", "r²SCAN in the perfect crystal": "leaves electrons in a band"}, "−1": {"r²SCAN at the core": "7 C + 6 Si at 2.22–2.76 Å, 0.0 μB", "r²SCAN in the perfect crystal": "not calculated"}, "−2": {"r²SCAN at the core": "6 C + 5 Si at 2.19–2.67 Å, 1.0 μB, but not stable while the clean core is neutral, so the core itself may hold these carriers", "r²SCAN in the perfect crystal": "not calculated"}, "−3": {"r²SCAN at the core": "6 C + 5 Si at 2.21–2.68 Å, 0.0 μB, but not stable while the clean core is neutral, so the core itself may hold these carriers", "r²SCAN in the perfect crystal": "not calculated"}}, "charge_levels": {"about": "Transitions between the charges that count, in eV above the perfect crystal's valence edge, so with no shallow, hydrogen-like ones. HSE06 has only the charges that r²SCAN makes stable in or near its gap, at the core or in the crystal. The core's are given only within the window in which the clean core stays neutral, as judged by the clean array's bands and by opening a bond to trap two carriers.", "r²SCAN": {"crystal's_gap": 2.61, "in_the_perfect_crystal": "none found", "window": [0.48, 2.4], "at_the_core": {"+1/0": 1.29, "0/−1": 1.46}, "binding_eV_with_the_Fermi_level_at_the_window's_ends": [2.03, 4.07]}, "HSE06": {"crystal's_gap": 3.14, "in_the_perfect_crystal": "none found", "window": [0.49, 2.91], "at_the_core": {"+1/0": 1.76, "0/−1": 1.83}, "binding_eV_with_the_Fermi_level_at_the_window's_ends": [2.01, 4.23]}}, "by_place": {"about": "r²SCAN's binding at each unlike place that it relaxed, with the charge +1 there and in the perfect crystal.", "columns": ["x from the core's middle (Å)", "y", "the clean site's volume (% over the crystal's)", "nearest atoms", "binding (eV)"], "rows": [[1.0, 1.3, 3.6, "6 C + 5 Si at 2.18–2.71 Å", 2.03], [0.8, 1.2, 1.7, "7 C + 4 Si at 2.17–2.69 Å", 1.62], [-1.6, 1.6, 4.3, "5 C + 5 Si at 2.01–2.51 Å", 1.49], [-1.1, 1.0, 3.1, "4 Si + 7 C at 2.17–2.68 Å", 1.17], [-1.2, -0.6, 0.3, "5 C + 5 Si at 2.04–2.52 Å", 1.06]]}, "structures_in_r²SCAN": {"about": "Of the main states. Atoms are given in Å from the guest, with z along the line, and at the core y normal to (0001). The crystal's nearest neighbours are 1.89 Å apart. An interstitial's clean site is the six nearest atoms of the clean cell. A Löwdin charge depends on its basis, and suits only a comparison of the two places.", "clean_core": {"period_ang": 6.16, "in_6.16_ang_of_line": {"rings_of_3_4_5_or_7_atoms": {"5": 4, "7": 8}, "atoms_without_their_four_usual_neighbours": {"C bonded to 1 C and 3 Si": 4}}, "shortest_and_longest_bonds_ang": {"Si–C": [1.82, 2.0], "C–C": [1.68, 1.69]}, "least_and_greatest_bond_angle_deg": [92, 136]}, "at_the_core": {"ang_from_the_core's_middle": 1.7, "side": "away from the extra half-plane (stretched)", "clean_site's_Voronoi_volume_percent_over_the_crystal's": 3.6, "electron's_potential_energy_at_the_clean_site_over_the_far_atoms'_eV": -0.27, "nearest_atoms": "6 C + 5 Si at 2.18–2.71 Å", "host_atoms_that_moved_over_0.3_bonds": 0, "Lowdin_charge_e": 0.81, "moment_added_to_the_cell_muB": 0.0, "charge_correction_eV": 0.07, "atoms": ["Na 0.00 0.00 0.00", "C -1.19 1.22 1.35", "C 1.82 1.25 -0.10", "Si -1.75 -0.70 1.22", "Si 2.14 -0.70 -0.06", "C -1.68 -1.40 -0.74", "Si -0.55 -0.73 -2.13", "C -0.93 1.21 -1.80", "C 1.27 -1.29 -1.62", "C 1.16 -1.41 1.62", "Si 0.84 1.88 1.46", "Si 0.88 1.90 -1.71", "Si -2.02 1.86 -0.21", "C -0.44 -1.43 2.31"]}, "in_the_perfect_crystal": {"nearest_atoms": "6 C + 6 Si at 2.09–2.48 Å", "host_atoms_that_moved_over_0.3_bonds": 0, "Lowdin_charge_e": 0.82, "moment_added_to_the_cell_muB": 0.0, "charge_correction_eV": 0.07, "atoms": ["Na 0.00 0.00 0.00", "C 1.84 0.99 0.00", "C -0.92 0.99 1.59", "C -0.92 0.99 -1.59", "Si -0.98 -1.01 1.68", "Si -0.98 -1.01 -1.68", "Si 1.95 -1.01 0.00", "C 0.89 -1.56 1.54", "C 0.89 -1.56 -1.54", "C -1.79 -1.56 0.00", "Si 0.92 1.65 1.60", "Si 0.92 1.65 -1.60", "Si -1.85 1.65 0.00"]}}, "run_times": ["r²SCAN relaxation of the host alone in the dipole's cell, with a search for lower electronic states, in our DFT code (896 atoms): 516 s on 32 vCPUs (AMD EPYC).", "a search of a defect's sites and shapes, with the learned potential PET-MAD, 2 runs (896 atoms): 270 to 387 s each on 16 vCPUs (Intel Xeon).", "r²SCAN relaxation of the defect in the dipole's cell, with a search for lower electronic states, in our DFT code, 4 runs (897 atoms): 669 to 2,622 s each on 32 vCPUs (Intel Xeon).", "relaxations with a learned potential, and not DFT, 16 runs (897 atoms): 12 to 52 s each on one shared H100.", "r²SCAN relaxation of the defect in the dipole's cell, with a search for lower electronic states, in our DFT code, 27 runs (897 atoms): 35 to 147 s each on one H100.", "r²SCAN relaxation of the host after the guest has left, in the dipole's cell, with a search for lower electronic states, in our DFT code, 8 runs (896 atoms): 39 to 143 s each on one H100.", "HSE06 single point of the defect in the dipole's cell, with a search for lower electronic states, in our DFT code, 4 runs (897 atoms): 64 to 67 s each on one H100.", "HSE06 single point of the host alone in the dipole's cell, with a search for lower electronic states, in our DFT code (896 atoms): 58 s on one H200.", "r²SCAN relaxation of carriers that the clean core traps, in the dipole's cell, with a search for lower electronic states, in our DFT code, 2 runs (896 atoms): 707 to 1,144 s each on 32 vCPUs (AMD EPYC).", "HSE06 single point of carriers that the clean core traps, in the dipole's cell, with a search for lower electronic states, in our DFT code (896 atoms): 91 s on one H200.", "dielectric-dependent r²SCAN hybrid single point of the defect in the dipole's cell, with a search for lower electronic states, in our DFT code (897 atoms): 94 s on one H100.", "dielectric-dependent r²SCAN hybrid single point of the host alone in the dipole's cell, with a search for lower electronic states, in our DFT code (896 atoms): 86 s on one H100.", "r²SCAN relaxation of the host alone in the perfect supercell, with a search for lower electronic states, in our DFT code (896 atoms): 455 s on 32 vCPUs (AMD EPYC).", "r²SCAN relaxation of the defect in the perfect supercell, with a search for lower electronic states, in our DFT code (897 atoms): 2,515 s on 32 vCPUs (Intel Xeon).", "r²SCAN relaxation of the defect in the perfect supercell, with a search for lower electronic states, in our DFT code (897 atoms): 68 s on one H100.", "HSE06 single point of the defect in the perfect supercell, with a search for lower electronic states, in our DFT code (897 atoms): 64 s on one H100.", "HSE06 single point of the host alone in the perfect supercell, with a search for lower electronic states, in our DFT code (896 atoms): 61 s on one H200.", "dielectric-dependent r²SCAN hybrid single point of the defect in the perfect supercell, with a search for lower electronic states, in our DFT code (897 atoms): 89 s on one H100.", "dielectric-dependent r²SCAN hybrid single point of the host alone in the perfect supercell, with a search for lower electronic states, in our DFT code (896 atoms): 88 s on one H100."]}